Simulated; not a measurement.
{"formula": "Sr5Pt2Ag", "space_group": "I4/mcm", "property": "optical response and colour of a metal", "method": {"name": "r²SCAN", "program": "dft", "known_error": "In our tests on 21 metals, its reflectance near 633 nm missed the measured one by 4 percentage points in the median, but by 19 to 28 in copper, TiN and AuAl₂, and in an earlier test by 38 in VN."}, "notes": ["The spectrum is that of independent particles, without local fields or spin–orbit coupling. The free electrons' damping isn't calculated, but taken as 0.1 eV. The transitions between bands are smeared by 0.1 eV, and their lifetimes, which would smooth peaks and dips, are left out.", "A reflectance is a flat surface's at normal incidence, and the colour is that of its mirror reflection in daylight. They and ε are means over polarisations. The film is free-standing and has that mean ε, and the sunlight is AM1.5G. The sphere is far smaller than the wavelength, and a value for a range is a mean over photon energy.", "The lowest plasmon is taken as the first energy at which ε₁ rises through zero with an ε₂ under 2, or under 5 if that zero is sharp. The strongest peak of energy loss can lie far higher."], "values": {"unscreened_plasma_energy_of_free_electrons_eV": 2.41, "least_unscreened_plasma_energy_over_polarisations_eV": 2.21, "polarisation_of_plasmon_and_onset": "along c", "lowest_plasmon_eV": 5.33, "interband_onset_eV": null, "reflectance_percent": {"450 nm": 39, "550 nm": 54, "633 nm": 59, "650 nm": 60}, "permittivity_at_633_nm": {"ε1": -5.3, "ε2": 11}, "interband_ε2": {"0.5 eV": 50, "0.75 eV": 32, "1 eV": 28, "1.25 eV": 20, "1.5 eV": 17, "2 eV": 10, "3 eV": 5.0, "5 eV": 3.4}, "plasmonic_quality_−ε1/ε2_at_633_nm": 0.5, "colour_CIELAB": {"L*": 78, "a*": -4, "b*": 14, "C*": 14}, "sunlight_absorbed_by_an_opaque_piece_percent": 44, "daylight_through_a_10_nm_film_percent": 43, "width_of_hyperbolic_range_eV": 0.0, "absorption_of_a_small_sphere_in_water_um2_per_um3": {"400 to 700 nm": 36, "700 to 1350 nm": 7.5}, "mean_interband_ε2_from_800_to_2500_nm": 28}, "structure": {"cell": {"a": 8.2, "c": 15.383}, "sites": [["Sr", "4c", 0, 0, 0], ["Sr", "16l", 0.1693, 0.6693, 0.1333], ["Pt", "8h", 0.3754, 0.8754, 0], ["Ag", "4a", 0, 0, 0.25]], "relaxed_in": "r²SCAN", "starting_structure": "a guess, made by putting other elements into another crystal's structure, and relaxing or resizing it with learned potentials"}, "ground_state": {"method": "r²SCAN", "program": "dft", "energy_above_hull_meV_per_atom": 2, "magnetic_order": "none"}, "notes_on_the_results": {"notes": ["The free electrons' plasma energy is 2.41 eV (2.2 across c and 2.8 along c). The plasmon is given for light polarised along c, where the crystal conducts best. That polarisation's ε₁ first rises through zero at 3.01 eV, but with an ε₂ of 3.5 that is too damped to count as a plasmon. With such a loss a zero counts only if its width is under a fifth of its energy, and this one's width is 1.27 eV. The lowest zero that is sharp, or has little loss, is the plasmon at 5.33 eV. By axis, the lowest plasmons are: 6.69 eV across c and 5.33 eV (a zero at 3.01 eV is too damped) along c.", "For light polarised along c, the ε₂ of the transitions between bands is already over 1 at 0.3 eV, the lowest energy that is looked at, so no onset is given. A clear window, in which it stays under 1 just above the plasmon, is looked for only where the plasmon lies under 5 eV.", "At 633 nm, by axis, ε is −4.2 + 13i across c and −7.5 + 5.8i along c. Depending on the polarisation, it reflects 54% across c and 68% along c, a contrast of 14 points.", "Between 0.5 and 5 eV, a small sphere of it in water absorbs with its most prominent peak at 2.60 eV, where its cross-section for each volume is 54 μm² per μm³ and ε is −2.6 + 3.4i. By 5 eV that cross-section has risen further, to 106. The sphere's plasmon needs ε₁ near −3.5 and a small ε₂.", "From 3.02 eV to 4.10 eV, ε₁ is negative for one polarisation and positive for another, and that is the widest of several such stretches. But to count as hyperbolic it has to be larger in size than ε₂ in both, and no such range is 0.05 eV wide. Within that stretch it comes nearest at 3.88 eV, where ε is −1.6 + 5.3i across c and 0.97 + 5.0i along c."]}, "run_times": {"this_property": ["r²SCAN single point with independent-particle optics (16 atoms, 147 k-points, 315 bands, k·p interpolation between the k-points): 3.6 min on 4 vCPUs (AMD EPYC)."]}}